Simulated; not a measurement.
{"formula": "BaLaAgTe2Se", "space_group": "Cmcm", "property": "Seebeck coefficient against doping and temperature", "of": {"carriers": "holes"}, "method": {"name": "Boltzmann equation at a constant relaxation time, on r²SCAN's bands with spin–orbit coupling and without rVV10", "program": "The DFT code and BoltzTraP2 26.3.1", "known_error": "In our only tests with gaps over 1 eV in r²SCAN, on three oxides and TiCoSb, whose gaps reach 2.2 eV, it fell short of all 14 measured coefficients, typically by a third. Our checks add no k-points between the lines that a note describes, so a value can occasionally be off by several times what they show, above all where many bands cross near an edge, as in a supercell."}, "notes": ["Each mass is that of one parabolic band with as many holes and the same conductivity or Seebeck coefficient.", "The values without an axis are for grains of all orientations side by side.", "While one sign of carrier conducts, the coefficient depends on how the relaxation time changes with energy, and not on its length. The second set of values has scattering in proportion to the density of states, which in doped crystals missed measurements by more, nearly always falling short, and sometimes had the wrong sign.", "The highest power factor is sought among the dopings of 10¹⁷ to 10²¹ per cm³ that give the coefficient the carriers' own sign, and leave the Fermi level within 0.5 eV of the gap.", "Doping only moves the Fermi level in the static crystal's bands, which is crude at 10²¹ per cm³. Phonon drag and polarons are left out, and whether the crystal can be so doped or so heated isn't calculated.", "The remaining notes are on the crystal's structure and ground state.", "r²SCAN+rVV10 puts Cu's and Ag's filled d levels too high, so such a compound's gap is typically 0.6 to 1.1 eV too narrow, and can close.", "With spin–orbit coupling a gap in r²SCAN+rVV10 is usually too narrow, so it needn't be nearer the real one than the gap without."], "structure": {"cell": {"a": 4.563, "b": 14.907, "c": 11.25}, "sites": [["Ag", "4c", 0, 0.4738, 0.25], ["Ba", "4c", 0, 0.7347, 0.25], ["La", "4a", 0, 0, 0], ["Te", "8f", 0, 0.3538, 0.0596], ["Se", "4c", 0, 0.0745, 0.25]], "relaxed_in": "r²SCAN+rVV10", "starting_structure": "a calculated one from the Open Quantum Materials Database"}, "values": {"net_doping_per_cm3": [1e+18, 1e+19, 1e+20, 1e+21], "seebeck_coefficient_microvolt_per_K": {"300 K": [472, 283, 129, 33], "600 K": [588, 392, 207, 70], "900 K": [646, 452, 260, 102]}, "seebeck_coefficient_with_scattering_by_density_of_states_microvolt_per_K": {"300 K": [378, 192, 70, 2], "600 K": [502, 307, 137, 12], "900 K": [562, 372, 186, 31]}, "seebeck_coefficient_by_axis_microvolt_per_K": {"a": {"300 K": [462, 273, 130, 31], "600 K": [587, 391, 208, 63], "900 K": [644, 450, 258, 94]}, "b": {"300 K": [486, 296, 135, 35], "600 K": [596, 399, 212, 70], "900 K": [651, 456, 263, 99]}, "c": {"300 K": [474, 282, 108, 41], "600 K": [563, 366, 178, 107], "900 K": [632, 442, 255, 155]}}, "conductivity_over_relaxation_time_1e18_per_ohm_m_s": {"300 K": [0.044, 0.43, 3.8, 26], "600 K": [0.036, 0.36, 3.4, 25], "900 K": [0.031, 0.31, 3.0, 22]}, "conductivity_over_relaxation_time_by_axis_1e18_per_ohm_m_s": {"a": {"300 K": [0.066, 0.63, 5.3, 39], "600 K": [0.053, 0.52, 4.9, 36], "900 K": [0.045, 0.44, 4.3, 32]}, "b": {"300 K": [0.049, 0.49, 4.7, 35], "600 K": [0.045, 0.45, 4.3, 33], "900 K": [0.04, 0.39, 3.8, 29]}, "c": {"300 K": [0.016, 0.16, 1.4, 4.9], "600 K": [0.012, 0.12, 1.0, 5.6], "900 K": [0.0092, 0.091, 0.84, 6.2]}}, "undoped_seebeck_coefficient_microvolt_per_K": {"600 K": -80, "900 K": -93}, "undoped_seebeck_coefficient_with_scattering_by_density_of_states_microvolt_per_K": {"600 K": -419, "900 K": -362}, "undoped_seebeck_coefficient_by_axis_microvolt_per_K": {"a": {"600 K": -103, "900 K": -126}, "b": {"600 K": 137, "900 K": 86}, "c": {"600 K": -467, "900 K": -378}}, "undoped_conductivity_over_relaxation_time_1e18_per_ohm_m_s": {"600 K": 3e-05, "900 K": 0.0029}, "undoped_conductivity_over_relaxation_time_by_axis_1e18_per_ohm_m_s": {"a": {"600 K": 4.4e-05, "900 K": 0.0043}, "b": {"600 K": 3.1e-05, "900 K": 0.003}, "c": {"600 K": 1.5e-05, "900 K": 0.0014}}, "undoped_carriers_of_each_sign_per_cm3": {"600 K": 380000000000000.0, "900 K": 4e+16}, "fermi_level_below_the_valence_band_top_eV": {"300 K": [-0.07, -0.01, 0.08, 0.3], "600 K": [-0.21, -0.09, 0.04, 0.28], "900 K": [-0.38, -0.2, -0.01, 0.25]}, "conductivity_mass_in_electron_masses": {"300 K": [0.65, 0.66, 0.74, 1.1], "600 K": [0.77, 0.78, 0.82, 1.1], "900 K": [0.91, 0.91, 0.95, 1.3]}, "seebeck_mass_in_electron_masses": {"300 K": [0.85, 0.89, 1.1, 1.1], "600 K": [1.0, 1.0, 1.1, 1.2], "900 K": [1.1, 1.1, 1.1, 1.2]}, "highest_power_factor_over_relaxation_time_1e10_W_per_m_K2_s": {"300 K": 6.4, "600 K": 16, "900 K": 26}, "doping_at_that_power_factor_per_cm3": {"300 K": 1e+20, "600 K": 2e+20, "900 K": 4e+20}, "seebeck_coefficient_at_that_power_factor_microvolt_per_K": {"300 K": 117, "600 K": 147, "900 K": 154}, "gap_of_these_bands_eV": 1.21}, "ground_state": {"method": "r²SCAN+rVV10", "program": "dft", "energy_above_hull_meV_per_atom": 0, "magnetic_order": "none"}, "notes_on_the_results": {"notes": ["The bands have a gap of 1.21 eV, against a gap of 1.39 eV without spin–orbit coupling. r²SCAN puts empty f bands too low and filled ones too high, so these results would be unreliable if the narrow f bands of La lay near a band edge, which this calculation doesn't tell.", "Within 0.3 eV of their top, the valence bands have maxima at Γ (one valley), at Γ (one valley, 0.05 eV lower) and at Γ (one valley, 0.28 eV lower).", "The sums count the calculated bands' states within 1.2 eV of the band edges, with BoltzTraP2's limit on the Fermi function's argument (fd._FD_XMAX) set to 60. For the second set, our script finds the mean squared velocity at each energy in bins of 0.005 meV, on up to eight randomly shifted k-meshes.", "BoltzTraP2 interpolated the bands from 288 k-points that symmetry leaves distinct, and misses further points near the edges by about 1 meV. The crystal's lattice planes lie up to 11.3 Å apart, so each k-point near a band edge was put on a line of 12 across the zone, at right angles to those planes. As a check, the sums were repeated with lines of half as many, and with a Fourier series that is smoother from one line to the next, each time with other random shifts. That changes the given tables of Seebeck coefficients and conductivities by 3% or less, with a coefficient's size taken as at least 86 μV/K and at most 500.", "The undoped values hang on the gap, and the coefficient above all on the assumption that electrons and holes have the same relaxation time. At 600 and 900 K they hold only for a perfect crystal, since a real one's defects can outnumber so few carriers. At 300 K so few carriers cross the gap that they aren't given."]}, "run_times": {"this_property": ["r²SCAN single point, 2 runs (12 atoms): 11 s (24 k-points) and 21 s (120 k-points) on 4 vCPUs (AMD EPYC).", "r²SCAN single point with band energies (12 atoms, 24 k-points, bands at 49 k-points): 7 s on 16 vCPUs (AMD EPYC).", "r²SCAN single point with band energies (12 atoms, 24 k-points, bands at 15 k-points): 15 s on 4 vCPUs (AMD EPYC).", "r²SCAN+SOC single point with band energies, 3 runs (12 atoms, 24 k-points): from 33 s (bands at 48 k-points) to 1.8 min (bands at 89 k-points) on 16 vCPUs, summing to 2.9 min.", "r²SCAN+SOC single point with band energies (12 atoms, 24 k-points, bands at 165 k-points): 2.2 min on 16 vCPUs (Intel Xeon).", "BoltzTraP2, band interpolation and Boltzmann transport, 3 runs (12 atoms, 10 bands): from 10 s (288 irreducible k-points) to 12 s (193 irreducible k-points) on 4 vCPUs (Intel Xeon), summing to 32 s.", "BoltzTraP2, band interpolation and search for valleys (12 atoms, 10 bands, 129 irreducible k-points): 3 s on 4 vCPUs (AMD EPYC).", "Together these used 89 vCPU-minutes."]}}